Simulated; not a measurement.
{"formula": "Rb2LiLaCl6", "space_group": "Fm-3m", "property": "electric field gradients and quadrupole couplings", "method": {"name": "r²SCAN+rVV10", "program": "dft", "known_error": "In our tests on 74 crystals, 83 quadrupole couplings of various elements lay typically 10% from the measured ones, and within 25% four times in five, though small ones can be far off."}, "notes": ["The gradients are for atoms at rest. Vzz is the tensor's principal value of largest size. A coupling is the size of eQVzz/h, for the isotope's tabulated quadrupole moment Q (Stone, IAEA, INDC(NDS)-0833, 2021).", "The remaining notes are on the crystal's structure and ground state.", "The gap of a halide in r²SCAN+rVV10 is typically 25 to 35% too narrow, by our tests."], "values": {"sites": {"Rb": {"Vzz_1e21_V_per_m2": 0.0}, "Li": {"Vzz_1e21_V_per_m2": 0.0}, "La": {"Vzz_1e21_V_per_m2": 0.0}, "Cl": {"Vzz_1e21_V_per_m2": 1.64, "asymmetry": 0.0, "Vzz_axis": "along ⟨100⟩ (along its bonds to La and Li)", "isotope": "35Cl", "quadrupole_coupling_size_MHz": 3.25, "highest_NQR_line_MHz": 1.62}}}, "structure": {"cell": {"a": 10.512}, "sites": [["Rb", "8c", 0.25, 0.25, 0.25], ["Li", "4a", 0, 0, 0], ["La", "4b", 0.5, 0.5, 0.5], ["Cl", "24e", 0.2388, 0, 0]], "relaxed_in": "r²SCAN+rVV10", "starting_structure": "a calculated one from the Alexandria database"}, "ground_state": {"method": "r²SCAN+rVV10", "program": "dft", "energy_above_hull_meV_per_atom": 63, "magnetic_order": "none"}, "notes_on_the_results": {"notes": ["Among the atoms of Cl, Vzz lies along 3 different directions.", "By Löwdin's projections, Cl's p orbital along the axis of Vzz holds 1.81 electrons, and the two across it 1.89 each on average. These counts move charge from anions to cations, so they compare only between sites with like neighbours, and to about 0.03 electron. In our tests an imbalance of under 0.2 electron followed the gradient poorly."]}, "run_times": {"this_property": ["r²SCAN+rVV10 single point with electric field gradients (10 atoms, 5×5×5 k-mesh): 21 s on 4 vCPUs (Intel Xeon).", "r²SCAN+rVV10 single point (10 atoms, 5×5×5 k-mesh): 21 s on 4 vCPUs (Intel Xeon).", "Together these used 2.8 vCPU-minutes."]}}